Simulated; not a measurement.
{"formula": "ZnNi5Se8", "space_group": "F-43m", "property": "orbital make-up of the electronic states", "method": {"name": "r²SCAN, with Löwdin's projections of the states", "program": "our DFT code", "known_error": "In our tests on 61 crystals, our DFT code and VASP agreed within 0.05 eV on a centre and 1 point on a share nine times in ten, but another choice of orbitals often changes a share by 10 to 60% of itself, and typically moves a centre by 0.1 eV, or by 0.3 for an early metal's d and 0.7 for a metal's p."}, "notes": ["Our DFT code projects the states on free atoms' orbitals, made orthogonal by Löwdin's method, and our own script averages over energy, so counts and shares are approximate.", "A shell's centre is the mean energy of the middle 80% of its filled states, over all its element's atoms, and its marks are the means around their 10% and 90% points. Its count includes its share of the bonds, so a formally empty shell has one too.", "In our tests against measurement (in arXiv:1505.05245 and arXiv:2007.11150), r²SCAN put the d states of Zn and Cd 1.6 to 3.2 eV too high.", "Energies are from the Fermi level, and states are counted down to −12 eV, or −17 for Zn 3d and Se 4p. A shell may have gaps between its marks, so its centre is a mean and needn't be a level. Weight in a distant band can pull a mark far out, and the centre too.", "Densities of states are of both spins, and are converged to about 5%, except beside narrow peaks and in dips. Those at the Fermi level are averaged over about 0.1 eV, so beside a steep edge they take in its tail.", "The rest of the states lies in shells that aren't named, such as most elements' outer s, or in no orbital, as between the atoms. Most metals' empty p shells aren't projected on, so their neighbours' counts and shares take in part of that weight.", "These states are calculated without spin–orbit coupling, which would split Se 4p.", "The remaining notes are on the crystal's structure and ground state.", "Without a U, r²SCAN can turn an insulating sulfide or selenide with moments into a metal, as r²SCAN did GaV₄S₈ in our tests, though most such metals had no gap in HSE06 either.", "r²SCAN can give a metal moments that are too large, or that the real one lacks, and can choose the wrong order."], "values": {"filled_shells": {"Zn 3d": {"electrons_per_atom": 10.0, "centre_eV": -7.37, "lower_mark_eV": -7.6, "upper_mark_eV": -6.7}, "Ni 3d": {"electrons_per_atom": 8.6, "centre_eV": -2.58, "lower_mark_eV": -4.4, "upper_mark_eV": -1.2}, "Se 4p": {"electrons_per_atom": 4.6, "centre_eV": -3.67, "lower_mark_eV": -6.1, "upper_mark_eV": -1.0}}, "states_at_the_fermi_level_per_eV_per_atom": 0.46, "mean_states_per_eV_per_atom_in_ranges_from_the_fermi_level": {"−1.5 to 0 eV": 0.57, "−0.3 to 0 eV": 0.48, "0 to 0.3 eV": 0.4, "0 to 1.5 eV": 0.58}, "shares_at_the_fermi_level_percent": {"Se 4p": 59, "Ni 3d": 36, "the rest": 5}, "states_at_the_fermi_level_per_eV_per_atom_of_its_element": {"Zn 3d": 0.025, "Ni 3d": 0.46, "Se 4p": 0.47}}, "structure": {"cell": {"a": 10.124}, "sites": [["Zn", "4a", 0, 0, 0], ["Ni", "4c", 0.25, 0.25, 0.25], ["Ni", "16e", 0.624, 0.624, 0.624], ["Se", "16e", 0.3838, 0.3838, 0.3838], ["Se", "16e", 0.863, 0.863, 0.863]], "relaxed_in": "r²SCAN", "starting_structure": "a calculated one from the Alexandria database"}, "ground_state": {"method": "r²SCAN", "program": "our DFT code", "energy_above_hull_meV_per_atom": 46, "magnetic_order": "ferrimagnetic"}, "notes_on_the_results": {"notes": ["Within 1.5 eV of the Fermi level the density of states, per eV and atom and averaged over about 0.1 eV, is highest (0.79) at +1.20 eV. It stays above half of that from +0.33 to +1.43 eV. Within 1.5 eV of the Fermi level it is lowest (0.35) at the upper end of that range."]}, "run_times": {"this_property": ["Our DFT code, r²SCAN single point with density of states (14 atoms, 6×6×6 k-mesh, 11×11×11 k-mesh for the density of states, spin-polarised): 1.7 min on 16 vCPUs (Intel Xeon)."]}}